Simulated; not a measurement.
{"formula": "CaRuO3", "space_group": "Cmcm", "property": "Raman spectrum", "method": {"name": "harmonic modes at Γ, from force constants by displacements in r²SCAN", "program": "The DFT code, with our own scripts for the modes and their symmetries", "known_error": "In our tests on 11 magnets with a gap, ten of them with a U, half of 62 measured Raman lines were met within 1.2%, and nine in ten within 3.8%."}, "notes": ["Only a few kinds of bond are examined in naming a mode's motion, so it may also stretch others.", "The magnetic order has less symmetry than the atoms, and the modes are averaged over its domains, so any splitting that it causes is left out.", "Scattering by magnons is left out.", "The remaining notes are on the crystal's structure and ground state.", "r²SCAN can choose the wrong magnetic order, or give one to a crystal that really has none."], "caution": "The crystal's structure or ground state is in some doubt; see the notes after the results.", "values": {"lines_allowed_by_symmetry": 12, "strongest_line_cm-1": null, "strongest_line_percent_of_area": null, "strongest_line_efficiency_1e-9_per_cm_per_sr": null, "total_efficiency_1e-9_per_cm_per_sr": null, "lines": [{"frequency_cm-1": 168, "symmetry": "B1g", "kinetic_energy_and_motion": "Ca 91%"}, {"frequency_cm-1": 221, "symmetry": "Ag", "kinetic_energy_and_motion": "Ca 89%"}, {"frequency_cm-1": 240, "symmetry": "B3g", "kinetic_energy_and_motion": "Ca 95%"}, {"frequency_cm-1": 300, "symmetry": "Ag", "kinetic_energy_and_motion": "O 91%"}, {"frequency_cm-1": 314, "symmetry": "B3g", "kinetic_energy_and_motion": "O 97%"}, {"frequency_cm-1": 340, "symmetry": "B1g", "kinetic_energy_and_motion": "O 91%"}, {"frequency_cm-1": 424, "symmetry": "Ag", "kinetic_energy_and_motion": "O 99%"}, {"frequency_cm-1": 503, "symmetry": "B3g", "kinetic_energy_and_motion": "O 100%; stretches Ru–O"}, {"frequency_cm-1": 510, "symmetry": "B2g", "kinetic_energy_and_motion": "O 100%; stretches Ru–O"}, {"frequency_cm-1": 512, "symmetry": "B1g", "kinetic_energy_and_motion": "O 100%; stretches Ru–O"}, {"frequency_cm-1": 563, "symmetry": "Ag", "kinetic_energy_and_motion": "O 100%; stretches Ru–O"}, {"frequency_cm-1": 728, "symmetry": "B3g", "kinetic_energy_and_motion": "O 99%; stretches Ru–O"}], "optical_modes_by_where_symmetry_allows_them": {"Raman": "4Ag + 3B1g + B2g + 4B3g", "infrared": "5B1u + 5B2u + 3B3u", "neither Raman nor infrared": "2Au"}}, "structure": {"cell": {"a": 3.132, "b": 9.772, "c": 7.289}, "sites": [["Ca", "4c", 0, 0.2499, 0.25], ["Ru", "4a", 0, 0, 0], ["O", "4c", 0, 0.929, 0.25], ["O", "8f", 0, 0.3728, 0.5514]], "relaxed_in": "r²SCAN", "starting_structure": "a calculated one from the Alexandria database"}, "ground_state": {"method": "r²SCAN", "program": "dft", "energy_above_hull_meV_per_atom": 0, "magnetic_order": "antiferromagnetic"}, "notes_on_the_results": {"notes": ["The lines' areas aren't calculated. The DFT code gives a magnet's only in a GGA, and in PBEsol without a U this one has no gap, or almost none.", "A separate calculation of its harmonic spectrum, by frozen waves, found no imaginary mode at its own wavevectors.", "The remaining notes are on the crystal's structure and ground state.", "Without a U, the gap in r²SCAN of a compound with moments on an open d shell can be several times too narrow.", "The ground state leaves out spin–orbit coupling, which is strong on Ru, and can change or remove the moments, and with them the order and any gap."]}, "run_times": {"this_property": ["r²SCAN finite-difference Γ-point phonons with their ground state (20 atoms, 180 k-points, spin-polarised): 24 min on 16 vCPUs (AMD EPYC).", "PBEsol single point (20 atoms, 40 k-points, spin-polarised): 16 s on 4 vCPUs (Intel Xeon).", "Together these used 6.5 vCPU-hours."]}}